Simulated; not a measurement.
{"formula": "Ca3ScIn12", "space_group": "P4/mmm", "property": "orbital make-up of the electronic states", "method": {"name": "r²SCAN, with Löwdin's projections of the states", "program": "our DFT code", "known_error": "In our tests on 61 crystals, our DFT code and VASP agreed within 0.05 eV on a centre and 1 point on a share nine times in ten, but another choice of orbitals often changes a share by 10 to 60% of itself, and typically moves a centre by 0.1 eV, or by 0.3 for an early metal's d and 0.7 for a metal's p."}, "notes": ["Our DFT code projects the states on free atoms' orbitals, made orthogonal by Löwdin's method, and our own script averages over energy, so counts and shares are approximate.", "A shell's centre is the mean energy of the middle 80% of its filled states, over all its element's atoms, and its marks are the means around their 10% and 90% points. Its count includes its share of the bonds, so a formally empty shell has one too.", "Energies are from the Fermi level, and states are counted down to −17 eV. A shell may have gaps between its marks, so its centre is a mean and needn't be a level. Weight in a distant band can pull a mark far out, and the centre too.", "Densities of states are of both spins, and are converged to about 5%, except beside narrow peaks and in dips. Those at the Fermi level are averaged over about 0.1 eV, so beside a steep edge they take in its tail.", "The rest of the states lies in shells that aren't named, such as most elements' outer s, or in no orbital, as between the atoms. Most metals' empty p shells aren't projected on, so their neighbours' counts and shares take in part of that weight.", "The empty d shell of Ca is projected on for the shares, and not for the counts.", "The d shells of Ca and Sc are wide enough to take in part of the neighbours' states, so their weight in the filled states and at the Fermi level can be too high.", "These states are calculated without spin–orbit coupling, which would split In 5p."], "values": {"filled_shells": {"Sc 3d": {"electrons_per_atom": 2.0, "centre_eV": -1.64, "lower_mark_eV": -5.0, "upper_mark_eV": -0.3}, "In 5s": {"electrons_per_atom": 1.3, "centre_eV": -5.22, "lower_mark_eV": -8.3, "upper_mark_eV": -1.6}, "In 5p": {"electrons_per_atom": 2.1, "centre_eV": -2.92, "lower_mark_eV": -7.1, "upper_mark_eV": -0.6}}, "states_at_the_fermi_level_per_eV_per_atom": 0.41, "mean_states_per_eV_per_atom_in_ranges_from_the_fermi_level": {"−1.5 to 0 eV": 0.47, "−0.3 to 0 eV": 0.4, "0 to 0.3 eV": 0.47, "0 to 1.5 eV": 0.49}, "shares_at_the_fermi_level_percent": {"In 5p": 51, "In 5s": 18, "Ca 3d": 16, "Sc 3d": 12, "the rest": 4}, "states_at_the_fermi_level_per_eV_per_atom_of_its_element": {"Ca 3d": 0.34, "Sc 3d": 0.77, "In 5s": 0.1, "In 5p": 0.28}}, "structure": {"cell": {"a": 4.641, "c": 18.452}, "sites": [["Ca", "1a", 0, 0, 0], ["Ca", "2g", 0, 0, 0.2561], ["Sc", "1b", 0, 0, 0.5], ["In", "1c", 0.5, 0.5, 0], ["In", "1d", 0.5, 0.5, 0.5], ["In", "2h", 0.5, 0.5, 0.2535], ["In", "4i", 0, 0.5, 0.1275], ["In", "4i", 0, 0.5, 0.3819]], "relaxed_in": "r²SCAN", "starting_structure": "a calculated one from the Alexandria database"}, "ground_state": {"method": "r²SCAN", "program": "our DFT code", "energy_above_hull_meV_per_atom": 29, "magnetic_order": "none"}, "notes_on_the_results": {"notes": ["Within 1.5 eV of the Fermi level the density of states, per eV and atom and averaged over about 0.1 eV, is highest (0.59) at the upper end of that range. Within 1.5 eV of the Fermi level it is lowest (0.38) at +0.65 eV."]}, "run_times": {"this_property": ["Our DFT code, r²SCAN single point with density of states, 2 runs (16 atoms, 192 k-points, 784-point k-mesh for the density of states): 32 to 38 s each on 16 vCPUs (AMD EPYC).", "Of these, the runs added for the analysis of the shells (methods run: r²SCAN) used 10 vCPU-minutes.", "Of these, the runs added for the analysis of the Fermi level (methods run: r²SCAN) used 8.5 vCPU-minutes.", "A calculation may also rest on runs that weren't added for it."]}}